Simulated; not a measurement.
{"formula": "Ag3Al5", "space_group": "Amm2", "property": "optical response and colour of a metal", "method": {"name": "r²SCAN", "program": "dft", "known_error": "In our tests on 21 metals, its reflectance near 633 nm missed the measured one by 4 percentage points in the median, but by 19 to 28 in copper, TiN and AuAl₂, and in an earlier test by 38 in VN."}, "notes": ["The spectrum is that of independent particles, without local fields or spin–orbit coupling. The free electrons' damping isn't calculated, but taken as 0.1 eV. The transitions between bands are smeared by 0.1 eV, and their lifetimes, which would smooth peaks and dips, are left out.", "A reflectance is a flat surface's at normal incidence, and the colour is that of its mirror reflection in daylight. They and ε are means over polarisations. The film is free-standing and has that mean ε, and the sunlight is AM1.5G. The sphere is far smaller than the wavelength, and a value for a range is a mean over photon energy.", "r²SCAN puts the filled d bands of Ag too high, so any transitions from them begin too low, in a true metal by some tenths of an eV.", "The lowest plasmon is taken as the first energy at which ε₁ rises through zero with an ε₂ under 2, or under 5 if that zero is sharp. The strongest peak of energy loss can lie far higher. Over 8 eV ε₁ often grazes zero, so the plasmon can be many eV wide, and another zero could have counted. Its energy hasn't been tested against measurement."], "caution": "The crystal's structure or ground state is in some doubt; see the notes after the results.", "structure": {"cell": {"a": 2.957, "b": 7.977, "c": 11.122}, "sites": [["Ag", "2a", 0, 0, 0], ["Ag", "4e", 0.5, 0.2445, 0.3653], ["Al", "2a", 0, 0, 0.2437], ["Al", "2a", 0, 0, 0.4987], ["Al", "2a", 0, 0, 0.745], ["Al", "4e", 0.5, 0.2502, 0.6173]], "relaxed_in": "r²SCAN", "starting_structure": "a calculated one from the Alexandria database"}, "values": {"unscreened_plasma_energy_of_free_electrons_eV": 6.84, "least_unscreened_plasma_energy_over_polarisations_eV": 6.49, "polarisation_of_plasmon_and_onset": "along a", "lowest_plasmon_eV": 12.9, "interband_onset_eV": null, "reflectance_percent": {"450 nm": 76, "550 nm": 76, "633 nm": 79, "650 nm": 80}, "permittivity_at_633_nm": {"ε1": -26, "ε2": 22}, "interband_ε2": {"0.5 eV": 229, "0.75 eV": 92, "1 eV": 62, "1.25 eV": 47, "1.5 eV": 28, "2 eV": 21, "3 eV": 11, "5 eV": 2.7}, "plasmonic_quality_−ε1/ε2_at_633_nm": 1.1, "colour_CIELAB": {"L*": 90, "a*": 1, "b*": 1, "C*": 2}, "sunlight_absorbed_by_an_opaque_piece_percent": 19, "daylight_through_a_10_nm_film_percent": 16, "width_of_hyperbolic_range_eV": 0.0, "absorption_of_a_small_sphere_in_water_um2_per_um3": {"400 to 700 nm": 8.6, "700 to 1350 nm": 1.8}, "mean_interband_ε2_from_800_to_2500_nm": 76}, "ground_state": {"method": "r²SCAN", "program": "dft", "energy_above_hull_meV_per_atom": 38, "magnetic_order": "none"}, "notes_on_the_results": {"notes": ["The free electrons' plasma energy is 6.84 eV (7.3 along a, 6.7 along b and 6.5 along c). The plasmon is given for light polarised along a, where the crystal conducts best. With the transitions between bands, the lowest plasmon lies at 12.90 eV, where that polarisation's ε₁ rises through zero and ε₂, with the free electrons' part, is 0.96.", "For light polarised along a, the ε₂ of the transitions between bands is already over 1 at 0.3 eV, the lowest energy that is looked at, so no onset is given. A clear window, in which it stays under 1 just above the plasmon, is looked for only where the plasmon lies under 5 eV.", "At 633 nm, depending on the polarisation, it reflects 83% along a, 78% along b and 77% along c, a contrast of 6 points.", "The absorption of a small sphere of it in water has no strong, clear peak between 0.5 and 5 eV, but rises to 143 μm² per μm³ by 5 eV. The sphere's plasmon needs ε₁ near −3.5 and a small ε₂.", "The remaining notes are on the crystal's structure and ground state.", "Another structure of this formula, one from Alexandria in space group Cm, lies 27 meV per atom below the crystal."]}, "run_times": {"this_property": ["r²SCAN single point with independent-particle optics (8 atoms, 432 k-points, 108-point k-mesh for the optics, 78 bands, k·p interpolation between the k-points): 1.9 min on 4 vCPUs (Intel Xeon)."]}}